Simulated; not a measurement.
{"formula": "Cu2InGaO4", "space_group": "P-3m1", "property": "refractive index and optical absorption", "method": {"name": "r²SCAN by independent particles, moved to HSE06's gap, without excitons, local fields, phonons or spin–orbit coupling", "program": "dft", "known_error": "In our tests on 54 crystals with direct gaps over 1.2 eV, it missed the refractive index measured below the gap by 3% on average, while Abbe numbers were about a quarter too high, and absorption near the edge was often only half the measured."}, "notes": ["The onsets share the error of HSE06's gap. In our tests on 80 compounds of Cu or Ag, HSE06 missed the measured gap by 0.35 eV on average, and was usually too narrow.", "The remaining notes are on the crystal's structure and ground state.", "r²SCAN binds monovalent Cu in oxides too weakly against divalent Cu and the metal, by about 0.1 eV for each Cu atom in our test against measurement. So it makes Cu₂O unstable against CuO and Cu, though the real one is stable.", "r²SCAN puts Cu's and Ag's filled d levels too high, so such a compound's gap is typically 0.8 to 1.5 eV too narrow, and can close."], "caution": "Some of these results are doubtful; see the notes after them.", "structure": {"cell": {"a": 3.132, "c": 11.548}, "sites": [["Cu", "2d", "1/3", "2/3", 0.2584], ["In", "1a", 0, 0, 0], ["Ga", "1b", 0, 0, 0.5], ["O", "2d", "1/3", "2/3", 0.0992], ["O", "2d", "1/3", "2/3", 0.4177]], "relaxed_in": "r²SCAN", "starting_structure": "a calculated one from the Open Quantum Materials Database"}, "values": {"refractive_index_at_long_wavelengths": 2.11, "electronic_permittivity": 4.44, "refractive_index_at_589_nm": 2.18, "refractive_index_at_589_nm_by_polarisation": {"across c": 2.25, "along c": 2.03}, "birefringence_at_long_wavelengths": 0.182, "birefringence_at_589_nm": 0.225, "abbe_number": null, "onset_of_direct_absorption_at_1_per_μm_eV": 3.79, "onset_above_band_gap_eV": 1.93, "onset_of_direct_absorption_at_10_per_μm_eV": 4.61, "direct_absorption_at_589_nm_per_μm": 0, "efficiency_of_an_ideal_solar_cell_0.5_μm_thick_by_direct_absorption_percent": 0.7}, "ground_state": {"method": "r²SCAN", "program": "dft", "energy_above_hull_meV_per_atom": 66, "magnetic_order": "none"}, "notes_on_the_results": {"notes": ["Every transition is moved up by 1.52 eV, which makes the least direct gap 3.02 eV, as in HSE06. The band gap in HSE06 is 1.87 eV, and without phonons nothing is absorbed between the two.", "The transition across r²SCAN's least direct gap, at Γ, is forbidden or nearly so: its Kane energy 2|p|²/m is under 0.01 eV. The first transition at that point whose mean Kane energy is 1 eV or more lies 2.60 eV higher.", "Direct absorption that is under 1 per μm, but can still matter in a thick piece, begins at the least direct gap of 3.02 eV.", "Some polarisation reaches 1 per μm at 3.68 eV, and at 4.47 eV all of them do, a spread of 0.79 eV. By axis, it is first reached at 3.68 eV across c and 4.47 eV along c.", "Up to 10 eV, the mean ε₂, smoothed, has peaks of 8.9 at 5.7 eV and 3.3 at 7.5 eV.", "The mean index rises by 0.0578 from 656 to 486 nm, for an Abbe number of 20.4, which doesn't count, since with phonons the crystal would absorb some of that light across its indirect gap.", "Sunlight (AM1.5G) offers 17.8 mA/cm² above the band gap of 1.87 eV, of which a film 500 nm thick on a mirror, with no reflection at its front, absorbs 0.5 by direct transitions. With only the radiative loss of a perfect absorber with that gap, a film's efficiency would be 0.7%. With so indirect a gap a real film also absorbs with a phonon's help, as silicon does, and could be far more efficient. That is as uncertain as the absorption near the edge.", "The shift exceeds the gap that it corrects, so the strength of the absorption near the edge is uncertain."]}, "run_times": {"this_property": ["HSE06 single point with band energies (8 atoms, 225 k-points, bands at 3 k-points): 25 s on 16 vCPUs (AMD EPYC).", "r²SCAN single point with independent-particle optics, 2 runs (8 atoms, 363 k-points): 11 s (1 k-point for the optics, 12 empty bands) and 3.0 min (23 empty bands) on 4 vCPUs (AMD EPYC).", "Together these used 19 vCPU-minutes."]}}